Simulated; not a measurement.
{"material": "amorphous SiO₂/largely crystalline HfO₂ with an oxide layer of 75% Tc and 25% Ba", "family": "dipole layers between amorphous silica and largely crystalline hafnia", "design": {"dopant": "Tc", "codopant": "Ba", "share": 25}, "added_cations_1e14_per_cm2": {"Ba": 1.81, "Tc": 5.44}, "method": "Learned potentials made this structure. NEP89 quenched the two films, and PET-MAD relaxed them, and then, with every mass set to 25 u, melted the middle of the stack at 5000 K, held it at 3200 K for 4.5 ps, cooled it to 1400 K in 9 ps and then to 100 K, and relaxed it. r²SCAN at 500 eV (PAW, Γ point, dipole correction) then relaxed it for up to 12 steps, towards 0.12 eV/Å. Atoms tagged 0 stayed where the potentials put them, and those tagged 2 moved as one body. The undoped stacks' and crystalline oxides' values were calculated beforehand in the DFT code, with the same PAW files. A threshold shift is the vacuum step of a blank, which is the same stack with a layer of HfO₂, less this stack's. In trials with Tc alone, no chain of bonds joined the silica to the hafnia in 8 of 11 cells. The shift of such a cell is that of two separate faces with the oxide between them, and not of a bonded gate stack.", "check_against_measurements": "This method missed its check: for six elements, differences between mean shifts were 0.32 V off, where 0.25 was allowed and predicting no change gives 0.44. That supports a large change's direction, and not its size. The other quantities are unchecked. No measured shift was compared for Ba. No measured shift was compared for Tc.", "limits": "There is no silicon channel, gate metal or fixed charge, and the layer was put at the interface by hand. The potentials have no explicit long-range electrostatics. PET-MAD's energies favour large dipoles more than r²SCAN's do, so it probably exaggerates differences between layers. The slab's free faces can set its gap. The melt's height is fixed by an assumed volume for each oxide, which the added thickness mostly repeats.", "note": "This is one small glass. Its step scatters from glass to glass by 0.6 to 1.2 V, depending on the layer, so only the mean of many is a prediction. A state's shares are as the DFT code divides it among the atoms, and another division would give other shares.", "zero_of_the_shifts": "The blank only adds HfO₂ to HfO₂, which should shift nothing, yet its vacuum step lies 0.26 ± 0.05 V from that of the stack with no layer, for an unknown cause. So the zero of these shifts is unsure by about that much, and those from the blank were mostly more negative than the measured ones.", "r2SCAN": {"vacuum_step_hafnia_less_silica_eV": -1.761, "slab_gap_eV": 0.703, "highest_filled_state_shares": {"O": 0.93, "Si": 0.05, "Hf": 0.0, "Tc": 0.0, "Ba": 0.02}, "lowest_empty_state_shares": {"O": 0.48, "Si": 0.0, "Hf": 0.02, "Tc": 0.5, "Ba": 0.0}, "threshold_shift_V": 1.027, "largest_force_left_eV_per_angstrom": 0.105, "dopants": {"Ba": {"effective_coordination_number": 5.07, "oxygen_bond_angstrom": 2.668, "share_of_its_oxygens_on_Si": 0.5, "share_of_its_oxygens_on_Hf": 0.0}, "Tc": {"effective_coordination_number": 3.95, "oxygen_bond_angstrom": 1.728, "share_of_its_oxygens_on_Si": 0.04, "share_of_its_oxygens_on_Hf": 0.38}}, "Si_O_Si_bridges": 46, "oxygens_on_one_Si": 4, "O_O_bonds": 0}, "structure_from_the_learned_potentials": {"cell_angstrom": [10.5, 10.5, 32.0], "elements": "O O Si O O O O O O O Si O O O Si Si O O Si Si O O Si Si O O Si O Si Si O Si Si Si Si Si O Si Si O Si O Si O O O O O Si O O O O O O Si O O O O O O O Si O O Si O O O O O O Hf Hf Hf O O O Hf O O O O O Hf O O O Hf Hf Hf O O O Hf O O O O O Hf O O O O O O O Hf O O O O Hf O Hf O O Hf Hf O O O Hf O O O O O Hf O Hf Hf Hf Hf O Hf O O O Hf O Hf O O O O Tc Ba O O O O O O O O O O Tc Ba O O O O Tc O O O O Tc O Tc Tc", "tags": "1010001011010010111101101000001110001111111110101111000010000010000101112211222121112211111212222121121221212212111112122111222222211112111222211111111111111111111111111111111", "positions_angstrom": [[8.481, 8.726, 10.162], [10.096, 2.97, 6.234], [1.051, 9.781, 11.414], [10.276, 7.886, 8.358], [8.275, 9.634, 7.714], [0.673, 5.413, 7.476], [8.212, 4.529, 10.634], [6.567, 9.819, 5.569], [1.093, 6.252, 9.916], [0.894, 0.751, 12.14], [7.968, 6.648, 6.583], [5.947, 6.086, 13.227], [10.433, 0.871, 7.779], [6.603, 4.826, 8.576], [6.316, 7.159, 12.163], [10.237, 1.318, 6.224], [4.77, 3.267, 13.52], [9.025, 1.994, 12.837], [7.881, 1.395, 11.818], [2.16, 5.524, 10.903], [8.426, 7.992, 5.728], [3.842, 2.176, 11.34], [5.185, 2.904, 12.04], [3.906, 7.888, 8.134], [3.326, 6.602, 11.208], [9.047, 0.356, 5.6], [1.273, 0.52, 8.61], [5.052, 3.951, 6.754], [8.095, 9.594, 6.102], [8.754, 8.41, 8.666], [5.642, 4.029, 10.962], [3.748, 8.167, 11.156], [3.195, 2.67, 9.923], [2.573, 0.771, 6.07], [4.541, 2.48, 7.205], [5.128, 10.182, 6.235], [2.51, 9.117, 11.732], [0.063, 2.151, 12.351], [8.687, 8.91, 11.737], [7.795, 7.829, 12.505], [6.704, 4.995, 10.203], [5.128, 8.336, 11.984], [1.296, 4.486, 13.792], [2.726, 4.212, 10.128], [1.525, 5.184, 12.351], [2.347, 10.496, 7.506], [6.377, 1.795, 12.131], [4.578, 6.407, 7.985], [9.153, 3.319, 10.131], [10.496, 3.104, 11.036], [6.46, 6.519, 10.647], [8.318, 1.919, 10.321], [7.896, 7.128, 8.152], [5.435, 1.147, 6.916], [3.135, 2.264, 6.409], [9.962, 4.317, 7.197], [8.027, 10.331, 12.026], [4.354, 2.448, 8.811], [2.32, 7.533, 7.895], [6.473, 6.124, 6.226], [8.878, 5.3, 6.473], [1.109, 0.936, 5.389], [4.015, 8.557, 9.6], [0.96, 6.769, 8.37], [9.624, 3.639, 8.644], [4.681, 8.892, 7.12], [5.628, 5.337, 7.377], [1.927, 1.794, 9.399], [3.78, 10.468, 5.311], [10.307, 8.89, 11.985], [10.389, 5.172, 14.372], [0.92, 9.977, 9.8], [5.789, 5.647, 24.679], [7.044, 2.145, 26.26], [0.659, 2.284, 22.591], [6.088, 2.167, 22.565], [8.512, 5.649, 24.865], [5.79, 2.145, 24.678], [5.752, 0.396, 26.635], [5.881, 8.76, 19.226], [5.75, 7.402, 26.634], [2.316, 10.015, 16.1], [4.643, 3.912, 23.039], [2.444, 0.516, 19.22], [0.497, 3.897, 26.627], [9.628, 7.397, 25.153], [7.282, 6.038, 20.836], [9.894, 7.431, 23.073], [2.266, 9.123, 21.065], [3.376, 7.464, 21.331], [8.694, 0.299, 21.285], [7.046, 9.144, 26.26], [7.238, 7.437, 22.839], [3.264, 2.148, 24.874], [5.792, 9.142, 24.677], [9.627, 3.897, 25.152], [0.498, 0.396, 26.627], [4.664, 7.376, 22.888], [8.514, 9.146, 24.866], [7.376, 1.764, 17.672], [7.376, 9.086, 20.689], [4.376, 7.4, 25.165], [2.452, 4.387, 14.845], [8.194, 7.395, 26.683], [2.939, 3.897, 26.687], [4.63, 2.102, 21.116], [5.751, 3.899, 26.635], [1.983, 3.871, 22.821], [8.191, 3.897, 26.679], [1.789, 9.146, 26.26], [9.998, 3.886, 23.014], [0.497, 7.397, 26.627], [1.87, 0.462, 22.734], [9.886, 9.146, 21.107], [6.247, 5.496, 22.557], [5.163, 4.871, 20.816], [3.353, 0.42, 21.379], [0.54, 5.641, 24.671], [7.184, 3.788, 22.679], [1.79, 5.645, 26.259], [7.046, 5.647, 26.26], [1.89, 7.373, 22.816], [7.194, 0.367, 22.659], [9.815, 0.479, 22.979], [9.627, 0.398, 25.154], [3.262, 9.15, 24.874], [2.938, 0.398, 26.689], [3.262, 5.649, 24.873], [0.537, 2.145, 24.672], [8.193, 0.396, 26.682], [4.378, 0.398, 25.166], [4.622, 0.345, 23.04], [8.758, 7.362, 21.383], [0.827, 9.118, 22.582], [6.064, 9.106, 22.591], [4.378, 3.9, 25.163], [10.18, 1.719, 20.759], [3.411, 3.836, 21.414], [7.017, 4.122, 18.974], [0.539, 9.142, 24.672], [8.51, 2.146, 24.866], [1.791, 2.147, 26.259], [2.936, 7.397, 26.688], [0.78, 5.619, 22.52], [6.914, 6.944, 18.523], [1.479, 8.34, 18.166], [4.243, 8.846, 17.87], [4.847, 5.294, 18.108], [6.087, 5.553, 19.243], [4.839, 5.381, 15.163], [10.049, 5.785, 17.163], [2.519, 5.633, 21.028], [5.352, 0.364, 15.645], [10.294, 0.386, 18.659], [5.593, 0.342, 19.063], [7.818, 9.853, 14.872], [2.808, 7.276, 16.018], [6.986, 9.348, 17.504], [2.061, 2.272, 20.898], [4.771, 9.359, 20.996], [9.436, 4.854, 15.908], [3.141, 1.727, 14.58], [4.924, 2.771, 18.397], [5.715, 8.13, 15.314], [10.126, 6.015, 20.978], [0.92, 2.892, 13.495], [2.695, 8.626, 17.04], [9.6, 3.23, 16.295], [1.097, 2.723, 18.239], [7.787, 5.209, 15.718], [7.254, 1.812, 20.548], [6.298, 1.934, 18.935], [4.849, 7.154, 19.901], [0.962, 1.436, 19.294], [6.467, 9.565, 15.82]]}, "structure_after_r2SCAN": {"cell_angstrom": [10.5, 10.5, 32.0], "elements": "O O Si O O O O O O O Si O O O Si Si O O Si Si O O Si Si O O Si O Si Si O Si Si Si Si Si O Si Si O Si O Si O O O O O Si O O O O O O Si O O O O O O O Si O O Si O O O O O O Hf Hf Hf O O O Hf O O O O O Hf O O O Hf Hf Hf O O O Hf O O O O O Hf O O O O O O O Hf O O O O Hf O Hf O O Hf Hf O O O Hf O O O O O Hf O Hf Hf Hf Hf O Hf O O O Hf O Hf O O O O Tc Ba O O O O O O O O O O Tc Ba O O O O Tc O O O O Tc O Tc Tc", "tags": "1010001011010010111101101000001110001111111110101111000010000010000101112211222121112211111212222121121221212212111112122111222222211112111222211111111111111111111111111111111", "positions_angstrom": [[8.485, 8.726, 10.164], [10.096, 2.97, 6.234], [1.038, 9.8, 11.409], [10.276, 7.886, 8.358], [8.275, 9.634, 7.714], [0.673, 5.413, 7.476], [8.218, 4.569, 10.634], [6.567, 9.819, 5.569], [1.085, 6.254, 9.918], [0.931, 0.784, 12.129], [7.968, 6.648, 6.583], [5.939, 6.118, 13.233], [10.433, 0.871, 7.779], [6.603, 4.826, 8.576], [6.301, 7.186, 12.164], [10.237, 1.318, 6.224], [4.76, 3.353, 13.5], [9.035, 1.971, 12.83], [7.868, 1.417, 11.813], [2.148, 5.529, 10.901], [8.426, 7.992, 5.728], [3.862, 2.195, 11.349], [5.198, 2.964, 12.033], [3.906, 7.888, 8.134], [3.316, 6.607, 11.205], [9.047, 0.356, 5.6], [1.273, 0.52, 8.61], [5.052, 3.951, 6.754], [8.095, 9.594, 6.102], [8.754, 8.41, 8.666], [5.643, 4.066, 10.941], [3.731, 8.172, 11.152], [3.198, 2.669, 9.925], [2.573, 0.771, 6.07], [4.541, 2.48, 7.205], [5.128, 10.182, 6.235], [2.49, 9.12, 11.734], [0.062, 2.165, 12.337], [8.658, 8.936, 11.734], [7.77, 7.864, 12.519], [6.712, 5.03, 10.195], [5.099, 8.348, 11.999], [1.276, 4.515, 13.789], [2.72, 4.208, 10.15], [1.497, 5.21, 12.348], [2.347, 10.496, 7.506], [6.386, 1.858, 12.173], [4.578, 6.407, 7.985], [9.14, 3.344, 10.126], [10.483, 3.12, 11.03], [6.457, 6.55, 10.649], [8.293, 1.956, 10.324], [7.896, 7.128, 8.152], [5.435, 1.147, 6.916], [3.135, 2.264, 6.409], [9.962, 4.317, 7.197], [7.961, 10.347, 11.994], [4.354, 2.448, 8.811], [2.32, 7.533, 7.895], [6.473, 6.124, 6.226], [8.878, 5.3, 6.473], [1.109, 0.936, 5.389], [4.01, 8.562, 9.602], [0.96, 6.769, 8.37], [9.624, 3.639, 8.644], [4.681, 8.892, 7.12], [5.628, 5.337, 7.377], [1.93, 1.785, 9.415], [3.78, 10.468, 5.311], [10.278, 8.953, 12.008], [10.36, 5.181, 14.392], [0.904, 9.977, 9.799], [5.668, 6.041, 24.666], [6.923, 2.539, 26.248], [0.546, 2.668, 22.568], [5.974, 2.567, 22.555], [8.391, 6.043, 24.853], [5.669, 2.54, 24.666], [5.631, 0.79, 26.622], [5.791, 9.127, 19.218], [5.629, 7.796, 26.622], [2.207, 10.265, 16.098], [4.523, 4.295, 23.033], [2.38, 0.95, 19.211], [0.376, 4.292, 26.614], [9.507, 7.791, 25.141], [7.152, 6.444, 20.83], [9.778, 7.824, 23.06], [2.137, 9.531, 21.057], [3.246, 7.868, 21.32], [8.558, 0.676, 21.286], [6.925, 9.538, 26.248], [7.123, 7.842, 22.849], [3.143, 2.542, 24.862], [5.671, 9.536, 24.664], [9.505, 4.291, 25.14], [0.377, 0.791, 26.615], [4.542, 7.771, 22.871], [8.393, 9.54, 24.854], [7.29, 2.154, 17.69], [7.255, 9.476, 20.699], [4.255, 7.794, 25.152], [2.438, 4.432, 14.834], [8.072, 7.789, 26.671], [2.817, 4.291, 26.674], [4.546, 2.498, 21.08], [5.629, 4.294, 26.623], [1.864, 4.267, 22.834], [8.07, 4.291, 26.666], [1.668, 9.54, 26.247], [9.883, 4.264, 22.981], [0.375, 7.791, 26.615], [1.752, 0.849, 22.748], [9.762, 9.537, 21.088], [6.118, 5.899, 22.546], [5.029, 5.275, 20.827], [3.228, 0.826, 21.374], [0.419, 6.035, 24.658], [7.057, 4.195, 22.679], [1.669, 6.039, 26.246], [6.924, 6.041, 26.247], [1.777, 7.781, 22.81], [7.066, 0.755, 22.664], [9.692, 0.881, 22.96], [9.506, 0.792, 25.142], [3.141, 9.544, 24.862], [2.816, 0.792, 26.677], [3.141, 6.043, 24.86], [0.416, 2.539, 24.66], [8.072, 0.79, 26.669], [4.257, 0.792, 25.153], [4.498, 0.749, 23.024], [8.639, 7.751, 21.376], [0.707, 9.516, 22.568], [5.939, 9.496, 22.584], [4.257, 4.294, 25.15], [10.111, 1.997, 20.669], [3.284, 4.232, 21.42], [6.87, 4.469, 19.049], [0.418, 9.536, 24.66], [8.389, 2.54, 24.853], [1.67, 2.541, 26.246], [2.815, 7.791, 26.675], [0.667, 6.013, 22.504], [6.786, 7.306, 18.498], [1.53, 8.474, 18.122], [4.23, 9.197, 17.792], [4.691, 5.65, 18.143], [5.955, 5.93, 19.24], [4.836, 5.403, 15.166], [9.95, 5.753, 17.173], [2.392, 6.032, 21.047], [5.372, 0.423, 15.465], [10.328, 0.927, 18.312], [5.51, 0.716, 19.067], [7.97, 10.053, 14.958], [2.906, 7.578, 15.908], [6.969, 9.737, 17.556], [1.978, 2.661, 20.938], [4.645, 9.749, 20.98], [9.405, 4.794, 15.909], [3.125, 1.687, 14.311], [4.83, 3.129, 18.343], [5.976, 8.207, 15.415], [10.008, 6.409, 20.968], [0.896, 2.926, 13.484], [2.694, 8.874, 16.976], [9.675, 3.182, 16.291], [1.105, 3.284, 18.379], [7.739, 5.056, 15.708], [7.172, 2.202, 20.542], [6.189, 2.312, 18.934], [4.745, 7.543, 19.904], [0.886, 1.86, 19.22], [6.57, 9.741, 15.822]]}, "run_times": ["melt and quench of 2 cells with the learned potential PET-MAD, 64 runs (175 atoms): 2,248 to 10,662 s each on 4 vCPUs (AMD EPYC, Intel Xeon).", "r²SCAN relaxation, 127 runs (175 atoms): 218 to 2,602 s each on 16 vCPUs (AMD EPYC, Intel Xeon).", "HSE06 single point, 2 runs (175 atoms): 895 to 1,028 s each on 16 vCPUs (AMD EPYC)."]}